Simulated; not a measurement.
{"formula": "Ca4PdIn3", "space_group": "P4/mmm", "property": "Bader charges", "method": {"name": "r²SCAN, with Bader's analysis of the density", "program": "our DFT code", "known_error": "In our tests on over 100 crystals, our DFT code's and VASP's mean charges of an element differed by 0.01 e in the median, and by about 0.3 e at most, in perchlorates, where our DFT code's match a calculation with all the electrons."}, "notes": ["Sites are numbered by element in the order of the structure's list, and are given only where an element's atoms differ by 0.05 e or more.", "A Bader charge is not an oxidation state: in a salt it's usually smaller, and in an alloy it also counts how the atoms share the space.", "Our own script averages the atoms' charges, and gives any maximum of the density on a bond between two like atoms of a non-metal or metalloid to those atoms.", "Electrons between the atoms, as in an electride, count as an atom's unless the density has a maximum there."], "structure": {"cell": {"a": 3.662, "c": 15.78}, "sites": [["Ca", "2g", 0, 0, 0.1071], ["Ca", "2g", 0, 0, 0.37], ["Pd", "1c", 0.5, 0.5, 0], ["In", "1d", 0.5, 0.5, 0.5], ["In", "2h", 0.5, 0.5, 0.2388]], "relaxed_in": "r²SCAN", "starting_structure": "a calculated one from the Alexandria database"}, "values": {"mean_charges_e": {"Ca": 1.31, "Pd": -1.52, "In": -1.24}, "charges_of_unlike_sites_e": {"In1": -1.3, "In2": -1.21}, "mean_basin_volumes_Å3": {"Ca": 15.0, "Pd": 33.3, "In": 39.4}}, "ground_state": {"method": "r²SCAN", "program": "our DFT code", "energy_above_hull_meV_per_atom": 46, "magnetic_order": "none"}, "run_times": {"this_property": ["Our DFT code, r²SCAN single point with Bader charges (8 atoms, 392 k-points): 14 s on 4 vCPUs (AMD EPYC)."]}}